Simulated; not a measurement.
{"formula": "CuB2C8N8", "space_group": "C2/m", "property": "relaxed structure and formation energy", "method": {"name": "r²SCAN+rVV10", "program": "dft", "known_error": "On layered crystals in our tests, it missed measured formation enthalpies by 0.08 eV per atom and volumes by 1.9% on average. Its competing phases and elements may have used any of our builds. Put on one zero, their energies agreed within 0.13 meV per atom in nine of ten, but about one magnetic run in fifty ended in another state."}, "notes": ["A learned potential took the relaxation's first steps, and DFT finished it. No distortion of lower symmetry was looked for, except any that an order of spins or orbitals brings, so the crystal may be unstable against one.", "The hull is built from a list of measured and predicted phases of these elements, in the same method. Most of those were relaxed by a learned potential and then loosely by DFT, which in a few left the potential's cell as it was.", "In our tests the cohesive energies of 22 transition metals missed by 0.4 eV per atom on average, and a compound carries its elements' errors in proportion.", "A label such as C1 counts that element's sites, in the structure's order.", "Our list of phases has no other structure of this formula, so none was compared.", "Without a U, the gap in r²SCAN+rVV10 of a compound with moments on an open d shell can be several times too narrow.", "r²SCAN+rVV10 can choose the wrong magnetic order, or give one to a crystal that really has none."], "caution": "Some of these results are doubtful; see the notes after them.", "values": {"formation_energy_eV_per_atom": 0.322, "energy_above_hull_meV_per_atom": 633, "cohesive_energy_eV_per_atom": 5.82, "band_gap_eV": 1.63, "gap_is_direct": false, "least_direct_gap_eV": 1.64, "density_g_per_cm3": 1.74, "volume_Å3_per_atom": 14.7, "magnetic_order": "ferromagnetic", "kind_of_order_is_decided_in_this_method": false, "net_moment_μB_per_formula_unit": 1.0, "dimensions_of_bonding": 2, "is_polar": false, "nearest_neighbours_Å": {"C–N": 1.15, "B–C": 1.58, "Cu–N": 1.96}, "neighbours": {"Cu": "6 N (4 at 1.96 and 2 at 2.36 Å) [CuN₆ octahedron, uneven bonds]", "B": "4 C (2 at 1.58 and 2 at 1.59 Å)", "C1, C2 and C3": "1 N at 1.15 Å and 1 B at 1.58 to 1.59 Å (N–C–B 179 to 180°)", "N1": "1 C at 1.15 Å and 1 Cu at 2.36 Å (C–N–Cu 154°)", "N2": "1 C at 1.15 Å", "N3": "1 C at 1.15 Å and 1 Cu at 1.96 Å (C–N–Cu 170°)"}, "lowest_mixture_of_other_formulas": [{"formula": "C", "share_of_atoms": 0.421}, {"formula": "N2", "space_group": "P4_2/mnm", "share_of_atoms": 0.316, "formation_energy_eV_per_atom": -0.047, "structure_is_from": "the Materials Project"}, {"formula": "BN", "space_group": "P6_3/mmc", "share_of_atoms": 0.21, "formation_energy_eV_per_atom": -1.409, "structure_is_from": "the Materials Project"}, {"formula": "Cu", "share_of_atoms": 0.053}], "energy_above_that_mixture_meV_per_atom": 633}, "structure": {"cell": {"a": 13.084, "b": 7.255, "c": 5.898, "beta": 93.91}, "sites": [["Cu", "2a", 0, 0, 0], ["B", "4i", 0.3321, 0, 0.6398], ["C", "4i", 0.2168, 0, 0.7047], ["C", "4i", 0.3364, 0, 0.3727], ["C", "8j", 0.1119, 0.3225, 0.2558], ["N", "4i", 0.1324, 0, 0.7486], ["N", "4i", 0.3382, 0, 0.1776], ["N", "8j", 0.0717, 0.1939, 0.1799]], "relaxed_in": "r²SCAN+rVV10", "before_relaxation": {"source": "a calculated one from the Materials Project", "space_group": "C2/m", "cell": {"a": 13.414, "b": 7.308, "c": 6.105, "beta": 93.84}, "sites": [["Cu", "2a", 0, 0, 0], ["B", "4i", 0.335, 0, 0.65], ["C", "4i", 0.2225, 0, 0.7151], ["C", "4i", 0.3391, 0, 0.3913], ["C", "8j", 0.1096, 0.3233, 0.2494], ["N", "4i", 0.1397, 0, 0.7606], ["N", "4i", 0.3413, 0, 0.2008], ["N", "8j", 0.0694, 0.1946, 0.1759]]}}, "notes_on_the_results": {"notes": ["Another state ties with parallel spins, which are shown by convention.", "The lowest orders that were compared lie within 1 meV per magnetic atom of each other, so in this method the crystal would order only below about 10 K, if at all, unless other pairs of spins couple more strongly.", "The strongest bonds, judged by their lengths, form layers, and the shortest contact between those is C–N at 2.97 Å.", "The formation energy is relative to fcc Cu, α-rhombohedral B, graphite and N₂ molecules.", "The magnetic order is undecided, since the lowest states are too close to rank with confidence.", "The band gap is indirect, from the zone-boundary point k = (0, 0, 0.5) to the zone-boundary point k = (0.5, 0.5, −0.5). Both edges of the gap belong to the minority spin. The least direct gap within one spin lies at a point near k = (0.01, 0.46, 0.43). Here k is in the reciprocal axes of the conventional cell."]}, "run_times": {"relaxation_and_ground_state": ["r²SCAN+rVV10 single point, 10 runs: from 10 s (19 atoms, 36 k-points, spin-polarised, light settings) to 35 s (38 atoms, 12 k-points, spin-polarised, light settings) on 4 vCPUs, summing to 2.6 min.", "r²SCAN+rVV10 single point, 2 runs (38 atoms, spin-polarised, light settings): 10 s (18 k-points) and 12 s (24 k-points) on 16 vCPUs.", "r²SCAN+rVV10 relaxation, 2 runs (19 atoms, spin-polarised): 3 s (150 k-points, 2 steps) and 6 s (32 k-points, 9 steps) on one H100 GPU.", "r²SCAN+rVV10 relaxation, 2 runs (spin-polarised, 2 steps): 15 s (19 atoms, 240 k-points) and 39 s (38 atoms, 120 k-points) on 16 vCPUs.", "r²SCAN+rVV10 single point with band energies (19 atoms, 240 k-points, bands at 79 k-points, spin-polarised): 3 s on one H100 GPU.", "r²SCAN+rVV10 single point with band energies (19 atoms, 240 k-points, bands at 52 k-points, spin-polarised): 23 s on 16 vCPUs (AMD EPYC).", "Together these used 37 vCPU-minutes and 13 s of an H100."]}}